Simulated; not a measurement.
{"formula": "Sc2CoSn2", "space_group": "I4_1/amd", "property": "Mössbauer parameters", "of": {"nucleus": "119Sn"}, "method": {"name": "r²SCAN", "program": "dft", "known_error": "In our tests its isomer shifts missed 27 measured ones by 0.12 mm/s on average, and its splittings were typically a quarter off, and too large for tin(II)."}, "notes": ["The parameters are for atoms at rest. Velocities are for the γ ray of 23.87 keV. The splitting has the sign of eQVzz, for the excited level's tabulated quadrupole moment Q of −132 mb (Stone, IAEA, INDC(NDS)-0833, 2021).", "The hyperfine field rests on the calculated magnetic order, leaves out its orbital and dipolar parts, and isn't given as a value. At Sb in Pd₂MnSb it was 15% too large (Phys. Rev. C 13, OSTI 7362589).", "The isomer shift is against CaSnO₃ or SnO₂, from the density at the nucleus by a straight line that is fitted to the measured shifts of 27 sites. How well it ranks similar crystals hasn't been tested.", "Spin–orbit coupling is left out, which can move the gradients at and beside Sn. In our tests it moved some heavy elements' by next to nothing, and Bi's in Bi₂Se₃ by over half.", "The gradients are those of the magnetic state, whose order, uneven filling of the orbitals or slight distortion can give a site a gradient or an asymmetry that the structure's symmetry forbids.", "The remaining notes are on the crystal's structure and ground state.", "r²SCAN puts the magnetic metals Cr, Fe and Co too low in energy beside many of their compounds, so one that has been made can seem unstable, most of all where that element is among its competing phases.", "r²SCAN can give a metal moments that are too large, or that the real one lacks, and can choose the wrong order."], "caution": "The crystal's structure or ground state is in some doubt; see the notes after the results.", "values": {"sites": {"Sn": {"isomer_shift_mm_per_s": 1.73, "quadrupole_splitting_mm_per_s": 1.28, "Vzz_1e21_V_per_m2": -15.1, "asymmetry": 0.33, "Vzz_axis": "at right angles to c", "contact_hyperfine_field_T": null}}}, "structure": {"origin_choice": 2, "cell": {"a": 4.393, "c": 20.979}, "sites": [["Sc", "8e", 0, 0.25, 0.0569], ["Co", "4a", 0, 0.75, 0.125], ["Sn", "8e", 0, 0.25, 0.196]], "relaxed_in": "r²SCAN", "starting_structure": "a calculated one from the Alexandria database"}, "ground_state": {"method": "r²SCAN", "program": "dft", "energy_above_hull_meV_per_atom": 69, "magnetic_order": "ferromagnetic"}, "notes_on_the_results": {"notes": ["At Sn the calculation gives a contact hyperfine field of +11.3 T, counted as positive along the crystal's net spin moment.", "By Löwdin's projections, Sn's valence shell holds 1.42 s and 3.17 p electrons, of which the p orbital along the axis of Vzz holds 1.19 electrons, and the two across it 0.99 each on average. These counts move charge from anions to cations, so they compare only between sites with like neighbours, and to about 0.03 electron. In our tests such counts followed large changes of a gradient, but not always those of about 10%. In a few test crystals an s electron was worth about +3.6 mm/s of shift, and a p electron −0.4.", "The remaining notes are on the crystal's structure and ground state.", "Another structure of this formula, one built by analogy with a form of Sc₂CoSi₂, in space group C2/m, lies 10 meV per atom below the crystal."]}, "run_times": {"this_property": ["r²SCAN single point with electric field gradients, 2 runs (10 atoms, spin-polarised): 23 s (1,125 k-points) and 92 s (2,048 k-points) on 16 vCPUs.", "r²SCAN single point (10 atoms, 512 k-points, spin-polarised): 39 s on 16 vCPUs (Intel Xeon).", "Together these used 41 vCPU-minutes."]}}